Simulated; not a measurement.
{"formula": "Ru2In2Ga", "space_group": "P4/mbm", "property": "orbital make-up of the electronic states", "method": {"name": "r²SCAN, with Löwdin's projections of the states", "program": "our DFT code", "known_error": "In our tests on 61 crystals, our DFT code and VASP agreed within 0.05 eV on a centre and 1 point on a share nine times in ten, but another choice of orbitals often changes a share by 10 to 60% of itself, and typically moves a centre by 0.1 eV, or by 0.3 for an early metal's d and 0.7 for a metal's p."}, "notes": ["Our DFT code projects the states on free atoms' orbitals, made orthogonal by Löwdin's method, and our own script averages over energy, so counts and shares are approximate.", "A shell's centre is the mean energy of the middle 80% of its filled states, over all its element's atoms, and its marks are the means around their 10% and 90% points. Its count includes its share of the bonds, so a formally empty shell has one too.", "Energies are from the Fermi level, and states are counted down to −12 eV, or −17 for In 5s, In 5p, Ga 4s and Ga 4p. A shell may have gaps between its marks, so its centre is a mean and needn't be a level. Weight in a distant band can pull a mark far out, and the centre too.", "Densities of states are of both spins, and are converged to about 5%, except beside narrow peaks and in dips. Those at the Fermi level are averaged over about 0.1 eV, so beside a steep edge they take in its tail.", "The rest of the states lies in shells that aren't named, such as most elements' outer s, or in no orbital, as between the atoms. Most metals' empty p shells aren't projected on, so their neighbours' counts and shares take in part of that weight.", "These states are calculated without spin–orbit coupling, which would split In 5p."], "values": {"filled_shells": {"Ru 4d": {"electrons_per_atom": 7.5, "centre_eV": -2.11, "lower_mark_eV": -4.3, "upper_mark_eV": -0.5}, "In 5s": {"electrons_per_atom": 1.0, "centre_eV": -6.2, "lower_mark_eV": -8.9, "upper_mark_eV": -3.4}, "In 5p": {"electrons_per_atom": 1.9, "centre_eV": -3.84, "lower_mark_eV": -7.9, "upper_mark_eV": -1.3}, "Ga 4s": {"electrons_per_atom": 1.1, "centre_eV": -6.71, "lower_mark_eV": -9.1, "upper_mark_eV": -3.7}, "Ga 4p": {"electrons_per_atom": 1.9, "centre_eV": -3.7, "lower_mark_eV": -7.5, "upper_mark_eV": -1.5}}, "states_at_the_fermi_level_per_eV_per_atom": 0.43, "mean_states_per_eV_per_atom_in_ranges_from_the_fermi_level": {"−1.5 to 0 eV": 0.82, "−0.3 to 0 eV": 0.79, "0 to 0.3 eV": 0.3, "0 to 1.5 eV": 0.42}, "shares_at_the_fermi_level_percent": {"Ru 4d": 78, "In 5p": 14, "Ga 4p": 3, "In 5s": 1, "the rest": 3}, "states_at_the_fermi_level_per_eV_per_atom_of_its_element": {"Ru 4d": 0.85, "In 5s": 0.013, "In 5p": 0.15, "Ga 4s": 0.004, "Ga 4p": 0.066}}, "structure": {"cell": {"a": 6.498, "c": 4.109}, "sites": [["Ru", "4g", 0.1458, 0.6458, 0], ["In", "4h", 0.3392, 0.8392, 0.5], ["Ga", "2a", 0, 0, 0]], "relaxed_in": "r²SCAN", "starting_structure": "a calculated one from the Alexandria database"}, "ground_state": {"method": "r²SCAN", "program": "our DFT code", "energy_above_hull_meV_per_atom": 74, "magnetic_order": "none"}, "notes_on_the_results": {"notes": ["Within 1.5 eV of the Fermi level the density of states, per eV and atom and averaged over about 0.1 eV, is highest (1.00) at −1.20 eV. Within 1.5 eV of the Fermi level it is lowest (0.27) at +0.25 eV."]}, "run_times": {"this_property": ["Our DFT code, r²SCAN single point with density of states (10 atoms, 324 k-points, 1,600-point k-mesh for the density of states): 17 s on 16 vCPUs (Intel Xeon)."]}}